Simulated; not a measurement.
{"formula": "Ni2SbTe", "space_group": "P-6m2", "property": "Bader charges", "method": {"name": "r²SCAN, with Bader's analysis of the density", "program": "our DFT code", "known_error": "In our tests on over 100 crystals, our DFT code's and VASP's mean charges of an element differed by 0.01 e in the median, and by about 0.3 e at most, in perchlorates, where our DFT code's match a calculation with all the electrons."}, "notes": ["A Bader charge is not an oxidation state: in a salt it's usually smaller, and in an alloy it also counts how the atoms share the space.", "Our own script averages the atoms' charges, and gives any maximum of the density on a bond between two like atoms of a non-metal or metalloid to those atoms.", "Electrons between the atoms, as in an electride, count as an atom's unless the density has a maximum there.", "The values leave out spin–orbit coupling."], "structure": {"cell": {"a": 3.966, "c": 5.201}, "sites": [["Ni", "2g", 0, 0, 0.2464], ["Sb", "1c", "1/3", "2/3", 0], ["Te", "1f", "2/3", "1/3", 0.5]], "relaxed_in": "r²SCAN", "starting_structure": "a calculated one from the Materials Project"}, "values": {"mean_charges_e": {"Ni": -0.05, "Sb": 0.25, "Te": -0.14}, "mean_basin_volumes_Å3": {"Ni": 12.5, "Sb": 21.8, "Te": 24.0}}, "ground_state": {"method": "r²SCAN", "program": "our DFT code", "energy_above_hull_meV_per_atom": 42, "magnetic_order": "none"}, "run_times": {"this_property": ["Our DFT code, r²SCAN single point with Bader charges (4 atoms, 3,757 k-points): 44 s on 4 vCPUs (Intel Xeon)."]}}